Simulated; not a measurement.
{"formula": "FeNi5Al4", "space_group": "P4/mmm", "property": "relaxed structure and formation energy", "method": {"name": "r²SCAN", "program": "dft", "known_error": "On magnetic metals in our tests, it missed measured formation enthalpies by 0.08 eV per atom and volumes by 2% on average. Its competing phases and elements may have used any of our builds. Put on one zero, their energies agreed within 0.13 meV per atom in nine of ten, but about one magnetic run in fifty ended in another state."}, "notes": ["A learned potential took the relaxation's first steps, and DFT finished it. No distortion of lower symmetry was looked for, except any that an order of spins or orbitals brings, so the crystal may be unstable against one.", "The hull is built from a list of measured and predicted phases of these elements, in the same method. Most of those were relaxed by a learned potential and then loosely by DFT, which in a few left the potential's cell as it was.", "In our tests the cohesive energies of 22 transition metals missed by 0.4 eV per atom on average, and a compound carries its elements' errors in proportion.", "The states at the Fermi level are averaged over about 0.1 eV.", "A label such as Ni1 counts that element's sites, in the structure's order.", "The formation energy is relative to ferromagnetic bcc Fe, ferromagnetic fcc Ni and fcc Al.", "Our list of phases has no other structure of this formula, so none was compared.", "r²SCAN puts the magnetic metals Cr, Fe and Co too low in energy beside many of their compounds, so one that has been made can seem unstable, most of all where that element is among its competing phases. In our tests, the formation energies of CoSb, Co₂P, Zr₂Co, HfCo₂, FeGe, FeSi and Cr₃Si lay about 0.1 to 0.2 eV per atom above measured ones, but those of Pt's alloys with Cr or Fe (CrPt₃, FePt, FePt₃ and Fe₃Pt) lay about as far below.", "r²SCAN can give a metal moments that are too large, or that the real one lacks, and can choose the wrong order."], "caution": "Some of these results are doubtful; see the notes after them.", "structure": {"cell": {"a": 2.858, "c": 14.325}, "sites": [["Fe", "1a", 0, 0, 0], ["Ni", "1d", 0.5, 0.5, 0.5], ["Ni", "2h", 0.5, 0.5, 0.0985], ["Ni", "2h", 0.5, 0.5, 0.2997], ["Al", "2g", 0, 0, 0.199], ["Al", "2g", 0, 0, 0.3997]], "relaxed_in": "r²SCAN", "before_relaxation": {"source": "a calculated one from the Alexandria database", "space_group": "P4/mmm", "cell": {"a": 2.871, "c": 14.555}, "sites": [["Fe", "1a", 0, 0, 0], ["Ni", "1d", 0.5, 0.5, 0.5], ["Ni", "2h", 0.5, 0.5, 0.1], ["Ni", "2h", 0.5, 0.5, 0.3], ["Al", "2g", 0, 0, 0.1989], ["Al", "2g", 0, 0, 0.4]]}}, "values": {"formation_energy_eV_per_atom": -0.532, "energy_above_hull_meV_per_atom": 32, "cohesive_energy_eV_per_atom": 4.76, "band_gap_eV": 0.0, "states_at_fermi_level_per_eV_per_atom": 0.52, "unenhanced_sommerfeld_coefficient_mJ_per_K2_per_mol_of_atoms": 1.22, "density_g_per_cm3": 6.49, "volume_Å3_per_atom": 11.7, "magnetic_order": "ferromagnetic", "kind_of_order_is_decided_in_this_method": false, "net_moment_μB_per_formula_unit": 3.89, "dimensions_of_bonding": 3, "is_polar": false, "nearest_neighbours_Å": {"Fe–Ni": 2.47, "Ni–Al": 2.48}, "neighbours": {"Fe": "8 Ni at 2.47 Å, 2 Al at 2.85 Å and 4 Fe at 2.86 Å", "Ni1": "8 Al at 2.48 Å and 6 Ni (4 at 2.86 and 2 at 2.87 Å)", "Ni2": "4 Fe at 2.47 Å, 4 Al at 2.48 Å and 6 Ni (1 at 2.82, 4 at 2.86 and 1 at 2.88 Å)", "Ni3": "8 Al at 2.48 Å and 6 Ni (4 at 2.86, 1 at 2.87 and 1 at 2.88 Å)", "Al1": "8 Ni at 2.48 Å, 1 Fe at 2.85 Å and 5 Al (4 at 2.86 and 1 at 2.87 Å)", "Al2": "8 Ni at 2.48 Å and 6 Al (4 at 2.86 and 2 at 2.87 Å)"}, "lowest_mixture_of_other_formulas": [{"formula": "NiAl", "space_group": "Pm-3m", "share_of_atoms": 0.537, "formation_energy_eV_per_atom": -0.676, "structure_is_from": "the Materials Project"}, {"formula": "Ni5Al3", "space_group": "Cmmm", "share_of_atoms": 0.35, "formation_energy_eV_per_atom": -0.559, "structure_is_from": "the Materials Project"}, {"formula": "Fe8Ni", "space_group": "I4/mmm", "share_of_atoms": 0.113, "formation_energy_eV_per_atom": -0.044, "structure_is_from": "Alexandria"}], "energy_above_that_mixture_meV_per_atom": 32}, "notes_on_the_results": {"notes": ["Another state ties with parallel spins, which are shown by convention.", "The magnetic order is undecided, since the lowest states are too close to rank with confidence."]}, "run_times": {"relaxation_and_ground_state": ["The learned potential PET-OMat, first guess at the structure, which DFT may not use (10 atoms): 10 s on 4 vCPUs (AMD EPYC).", "r²SCAN single point, 7 runs (10 atoms): from 9 s (72 k-points, spin-polarised) to 27 s (784 k-points, spin-polarised) on 4 vCPUs (AMD EPYC), summing to 1.8 min.", "r²SCAN single point, 10 runs (spin-polarised): from 9 s (20 atoms, 196 k-points, light settings) to 49 s (40 atoms, 128 k-points, light settings) on 16 vCPUs (AMD EPYC), summing to 3.8 min.", "r²SCAN relaxation, 3 runs (spin-polarised): from 18 s (10 atoms, 784 k-points, 5 steps) to 30 s (20 atoms, 392 k-points, 5 steps) on 16 vCPUs (AMD EPYC), summing to 67 s.", "r²SCAN single point with band energies (10 atoms, 784 k-points, bands at 198 k-points, spin-polarised): 17 s on 16 vCPUs (AMD EPYC).", "Together these used 91 vCPU-minutes."]}}